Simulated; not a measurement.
{"formula": "RbCdAsF6", "space_group": "P312", "property": "relaxed structure and formation energy", "method": {"name": "r²SCAN", "program": "dft", "known_error": "On oxides and halides in our tests, it missed measured formation enthalpies by 0.07 eV per atom and volumes by 1% on average. Its competing phases and elements may have used any of our builds. Put on one zero, their energies agreed within 0.13 meV per atom in nine of ten, but about one magnetic run in fifty ended in another state."}, "notes": ["A learned potential took the relaxation's first steps, and DFT finished it. No distortion of lower symmetry was looked for, except any that an order of spins or orbitals brings, so the crystal may be unstable against one.", "The hull is built from a list of measured and predicted phases of these elements, in the same method. Most of those were relaxed by a learned potential and then loosely by DFT, which in a few left the potential's cell as it was.", "The formation energy is relative to bcc Rb, hcp Cd, black As (not its usual form) and F₂ molecules.", "Our list of phases has no other structure of this formula, so none was compared.", "The gap of a halide in r²SCAN is typically 25 to 35% too narrow, by our tests."], "structure": {"cell": {"a": 5.819, "c": 5.86}, "sites": [["Rb", "1a", 0, 0, 0], ["Cd", "1d", "1/3", "2/3", 0.5], ["As", "1f", "2/3", "1/3", 0.5], ["F", "6l", 0.3898, 0.0225, 0.6942]], "relaxed_in": "r²SCAN", "before_relaxation": {"source": "a calculated one from the Alexandria database", "space_group": "P312", "cell": {"a": 5.921, "c": 5.827}, "sites": [["Rb", "1a", 0, 0, 0], ["Cd", "1d", "1/3", "2/3", 0.5], ["As", "1f", "2/3", "1/3", 0.5], ["F", "6l", 0.3924, 0.0244, 0.6968]]}}, "values": {"formation_energy_eV_per_atom": -2.392, "energy_above_hull_meV_per_atom": 153, "cohesive_energy_eV_per_atom": 3.5, "band_gap_eV": 4.61, "gap_is_direct": false, "least_direct_gap_eV": 4.66, "density_g_per_cm3": 3.74, "volume_Å3_per_atom": 19.09, "magnetic_order": "none", "dimensions_of_bonding": 3, "is_polar": false, "nearest_neighbours_Å": {"As–F": 2.06, "Cd–F": 2.24, "Rb–F": 2.84}, "neighbours": {"Rb": "6 F at 2.84 Å [RbF₆ octahedron, angles 84 to 99°]", "Cd": "6 F at 2.24 Å [CdF₆ octahedron, angles 74 to 96°]", "As": "6 F at 2.06 Å [AsF₆ octahedron, angles 81 to 95°]", "F": "1 As at 2.06 Å, 1 Cd at 2.24 Å (As–F–Cd 103°) and 1 Rb at 2.84 Å"}, "lowest_mixture_of_other_formulas": [{"formula": "RbAsF4", "space_group": "P2_1", "share_of_atoms": 0.667, "formation_energy_eV_per_atom": -2.57, "structure_is_by_analogy": true}, {"formula": "CdF2", "space_group": "Fm-3m", "share_of_atoms": 0.333, "formation_energy_eV_per_atom": -2.495, "structure_is_from": "the Materials Project"}], "energy_above_that_mixture_meV_per_atom": 153}, "notes_on_the_results": {"notes": ["Through its 6 F, Cd shares edges with 3 As. Through its 6 F, As shares edges with 3 Cd. That count leaves out Rb.", "No moments survive from a start with parallel spins.", "The band gap is indirect, from a point near k = (0.66, −0.33, 0.23) to a point near k = (0.36, 0, 0). The least direct gap lies at M. Here k is in the reciprocal axes of the conventional cell."]}, "run_times": {"relaxation_and_ground_state": ["The learned potential PET-MAD, first guess at the structure, which DFT may not use (9 atoms): 14 s on 4 vCPUs (AMD EPYC).", "r²SCAN single point, 2 runs (9 atoms): 10 s (4×4×4 k-mesh, spin-polarised) and 17 s (7×7×7 k-mesh) on 4 vCPUs (Intel Xeon).", "r²SCAN relaxation (9 atoms, 4×4×4 k-mesh, 4 steps): 16 s on 4 vCPUs (Intel Xeon).", "r²SCAN single point with band energies, 3 runs (9 atoms, 4×4×4 k-mesh): from 10 s (bands at 21 k-points) to 31 s (bands at 64 k-points) on 4 vCPUs (Intel Xeon), summing to 61 s.", "Together these used 7.9 vCPU-minutes."]}}